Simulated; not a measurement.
{"fragment": "CH3CNCH3", "formula": "C3H6N", "face": "Cu(111)", "about": "Part of a network of reactions for the thermal atomic layer deposition of Cu on itself. The slab was cut from the crystal at rev-vdW-DF2's lattice (a = 3.608 Å), and is 6.2 Å thick, with its lowest 50% of atoms held. In rev-vdW-DF2's tests of this slab with Cl, CO and an adatom, a finer k-mesh than the energies' moved an energy of adsorption by up to 0.02 eV (1.4%), a wider cell (where the site was the same) by 0.03 eV (2.2%), and more held layers by 0.04 eV (3.0%), where the percentages are of those energies' mean size.", "method": "Plane-wave PAW DFT. rev-vdW-DF2 made the structures and vibrations, from starts that learned potentials proposed, and r²SCAN+rVV10, optB88-vdW and RPBE are single points on those structures. optB88-vdW is close kin to rev-vdW-DF2, so their agreement shows little, and RPBE has no dispersion, so it binds large fragments too weakly. A star marks what is adsorbed. Each fragment is alone in its cell on a clean face, where a film that grows is crowded and rough. Energies are electronic, with no zero-point energy unless they say so. The slab is Cu64, with its lowest 32 atoms held, in a cell of 0.90 nm² by 22.5 Å, with a dipole correction. Its k-mesh is 2×2 shifted for structures and 4×4 shifted for energies, which are extrapolated from a Gaussian smearing of 0.2 eV. Each energy had a search for lower electronic states. rev-vdW-DF2's also tested for a magnet, and the other methods have spin only where it found one. Free molecules and solids were relaxed in rev-vdW-DF2 too, in cells and meshes of their own, and each method has one cutoff for them and the slab. Atoms count as bonded within 1.22 times the sum of their covalent radii plus 0.1 Å, and hollows of different stacking aren't told apart. Wavenumbers are with the slab held still, so by the reduced mass the stretch of a bond to one of its atoms is too low, by up to about half where that atom is much the lighter.", "search": "The learned potential PET-MAD relaxed 112 starts, which were made by docking it at random sites. It then tried 64 changes to the lowest. Another learned potential relaxed 144 more starts. DFT relaxed 5 of the proposed structures.", "known_errors": ["Against 9 binding energies of H, O and small molecules on Ru, Rh and Ir, derived from measurements, the mean absolute error was 0.33 eV (29% of the mean size) in rev-vdW-DF2, 0.49 (43%) in r²SCAN+rVV10, 0.33 (29%) in optB88-vdW and 0.29 (25%) in RPBE. In rev-vdW-DF2, all of them were too strong. RPBE's error is mostly that of NH₃ and two alkanes, which it binds too weakly or not at all. In rev-vdW-DF2, 7 differences between them of over 0.2 eV (0.61 on average) were 25% off, and 100% had the right sign. So rev-vdW-DF2 missed our pass mark (0.2 eV and 25%, with differences under 50% off and 85% right in sign). Trends between faces are barely tested. No measured case had a halogen, a precursor or a large ligand, or was on Mo or a compound.", "A random 75 early fragments were searched again, about three times as hard and from another seed. In rev-vdW-DF2 that found a state over 0.1 eV lower (3% of a mean formation energy) in 6 of them, by at most 0.8 eV. The larger ones among them had had about 50 to 65 starts on PET-MAD, where later ones have 112."], "formation_energy_eV": {"reaction": "3 CH4(g) + NH3(g) → CH3CNCH3* + 4.5 H2(g)", "rev-vdW-DF2": 3.27, "r²SCAN+rVV10": 3.46, "optB88-vdW": 3.2, "RPBE": 4.63, "range": "1.43 eV, 39% of their mean size (0.26 eV without RPBE)", "signs": "agree"}, "in_rev-vdW-DF2": {"bonded": "C to 2 Cu; N to 1 Cu", "bonds_to_the_slab_Å": {"C5–Cu(s)": [1.98, 2.33], "N6–Cu(s)": [1.98]}, "own_bonds_Å": {"C1–C5": 1.5, "C5–N6": 1.31, "N6–C7": 1.46}, "bader_charge_e": -0.32, "bader_charges_e": {"C1": 0.01, "C5": 0.36, "N6": -1.13, "C7": 0.31}, "work_function_eV": {"clean": 5.02, "with_it": 3.98}, "d_band_centre_of_the_bonded_atoms_when_clean_eV": -2.44, "largest_move_of_a_slab_atom_Å": 0.13, "wavenumbers_cm-1": "42 52 91 118 133 193 197 242 320 428 635 902 914 1005 1045 1052 1125 1322 1361 1402 1416 1417 1440 1488 2904 2918 2961 2976 3029 3036", "poses_and_their_eV_above_it_on_the_structures_mesh": [["C to 2 Cu; N to 1 Cu", 0.0], ["C to 2 Cu; N to 1 Cu", 0.03], ["C to 1 Cu; N to 1 Cu", 0.04]], "structure_Å": "C1 0.00 0.00 2.97; H2 0.68 -0.45 3.72; H3 -0.99 0.11 3.44; H4 0.38 1.00 2.71; C5 -0.08 -0.88 1.76; N6 -0.54 -2.10 1.84; C7 -1.03 -2.68 3.09; H8 -1.41 -3.69 2.89; H9 -0.21 -2.74 3.83; H10 -1.84 -2.07 3.52; Cu(s) -1.64 -0.61 0.05; Cu(s) 0.90 -0.56 0.07; Cu(s) -0.41 -2.96 0.07"}, "run_times": ["a search for a fragment's poses with the learned potential PET-MAD (74 atoms): 453 s on 16 vCPUs (AMD EPYC).", "relaxations with a learned potential, and not DFT (74 atoms): 9 s on one shared H100.", "rev-vdW-DF2 relaxation of a slab, 6 runs (64 to 74 atoms): 33 to 585 s each on 16 vCPUs (AMD EPYC, Intel Xeon).", "rev-vdW-DF2 single point on a slab, with a search for lower electronic states, 4 runs (64 to 74 atoms): 61 to 940 s each on 16 vCPUs (AMD EPYC, Intel Xeon).", "r²SCAN+rVV10 single point on a slab, with a search for lower electronic states, 2 runs (64 to 74 atoms): 156 to 408 s each on 16 vCPUs (AMD EPYC, Intel Xeon).", "optB88-vdW single point on a slab, with a search for lower electronic states, 2 runs (64 to 74 atoms): 51 to 94 s each on 16 vCPUs (AMD EPYC, Intel Xeon).", "RPBE single point on a slab, with a search for lower electronic states, 2 runs (64 to 74 atoms): 42 to 53 s each on 16 vCPUs (AMD EPYC).", "rev-vdW-DF2 force constants of an adsorbate by finite differences in the DFT code, 2 runs (74 atoms): 758 to 1,473 s each on 16 vCPUs (Intel Xeon)."]}